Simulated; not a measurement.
{"formula": "CoPd", "space_group": "Cmcm", "property": "phonon spectrum", "method": {"name": "harmonic phonons by finite displacements in r²SCAN", "program": "The DFT code for the forces and phonopy 4.13 for the interpolation, with our own scripts for the force constants and sums", "known_error": "Our tests against measurement had no spectrum whose electrons changed their state."}, "notes": ["Wavevectors q are in the reciprocal axes of the conventional cell. After ≡ comes the shortest equivalent one.", "The remaining notes are on the crystal's structure and ground state.", "r²SCAN puts the magnetic metals Cr, Fe and Co too low in energy beside many of their compounds, so one that has been made can seem unstable, most of all where that element is among its competing phases.", "r²SCAN can give a metal moments that are too large, or that the real one lacks, and can choose the wrong order."], "caution": "Some of these results are doubtful; see the notes after them.", "structure": {"cell": {"a": 2.652, "b": 9.784, "c": 4.045}, "sites": [["Co", "4c", 0, 0.0635, 0.25], ["Pd", "4c", 0, 0.3282, 0.25]], "relaxed_in": "r²SCAN", "starting_structure": "a calculated one from the Alexandria database"}, "values": {"has_imaginary_modes": null, "highest_frequency_cm-1": null, "mean_frequency_cm-1": null, "zero_point_energy_meV_per_atom": null, "vibrational_entropy_J_per_K_mol_atoms": null, "isochoric_heat_capacity_J_per_K_mol_atoms": null}, "ground_state": {"method": "r²SCAN", "program": "dft", "energy_above_hull_meV_per_atom": 50, "magnetic_order": "ferromagnetic"}, "notes_on_the_results": {"notes": ["The spectrum isn't settled, since shifts of the atoms by about 0.003 Å changed the energy or the moments by more than harmonic forces allow.", "So the following numbers, which the forces give all the same, don't count as values. They may be far off, and show neither that the crystal is stable nor that it would distort. They were found by frozen waves at 21 distinct wavevectors, interpolated by phonopy from a superlattice that is at least 10 Å across. The lowest mode is 501i cm⁻¹ at q = (1/2, 0, 0).", "At Γ the optical modes are at 18i, 128, 144, 150, 159, 179, 218, 243 and 275 cm⁻¹. The whole spectrum's top is 280 cm⁻¹.", "On the zone's boundary, where a wave doubles the cell, the lowest mode at each point is 471i cm⁻¹ at q = (1/2, 1/2, 0), 109i cm⁻¹ at q = (1, 0, 0) ≡ (0, 1, 0), 56i cm⁻¹ at q = (0, 0, 1/2), 56 cm⁻¹ at q = (1, 0, 1/2) ≡ (0, 1, 1/2) and 68 cm⁻¹ at q = (1/2, 1/2, 1/2).", "With every imaginary mode, which is 5.6% of all, taken as a real one of the same size, the sums over the zone give a mean frequency of 167 cm⁻¹, a zero-point energy of 31.1 meV per atom, and at 298 K an entropy of 33.5 and a heat capacity of 23.5 J/(K·mol of atoms)."]}, "run_times": {"this_property": ["r²SCAN single point, 71 runs (spin-polarised): from 19 s (4 atoms, 3,072 k-points) to 14 min (16 atoms, 768 k-points) on 16 vCPUs (AMD EPYC), summing to 8.5 h.", "phonopy, phonon spectrum and thermal properties from given force constants (4 atoms): 1 s on 4 vCPUs (AMD EPYC).", "Together these used 135 vCPU-hours."]}}